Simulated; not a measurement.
{"formula": "SrSbSe3", "space_group": "P2_12_12_1", "property": "relaxed structure and formation energy", "method": {"name": "r²SCAN+rVV10", "program": "dft"}, "notes": ["The values with spin–orbit coupling rest on a further run, with no atom moved. All the others leave it out.", "The hull is built from a list of measured and predicted phases of these elements, in the same method. Most of those were relaxed by a learned potential and then loosely by DFT, which in a few left the potential's cell as it was.", "A label such as Sr1 counts that element's sites, in the structure's order.", "The formation energy is relative to fcc Sr (ferromagnetic in r²SCAN+rVV10, unlike the real metal; the moments lower that metal by about 8 meV per Sr atom), rhombohedral Sb and trigonal Se.", "Without spin–orbit coupling, a narrow gap in r²SCAN+rVV10 of a compound of Sb, Te, Hg or Tl can be too wide as well as too narrow."], "caution": "Some of these results are doubtful; see the notes after them.", "values": {"formation_energy_eV_per_atom": -1.127, "energy_above_hull_meV_per_atom": 0, "cohesive_energy_eV_per_atom": 3.7, "band_gap_eV": 0.66, "gap_is_direct": false, "least_direct_gap_eV": 0.74, "density_g_per_cm3": 5.4, "volume_Å3_per_atom": 27.46, "magnetic_order": "none", "formation_energy_with_spin_orbit_eV_per_atom": -1.123, "band_gap_with_spin_orbit_eV": 0.62, "least_direct_gap_with_spin_orbit_eV": 0.71, "dimensions_of_bonding": 3, "is_polar": false, "nearest_neighbours_Å": {"Se–Se": 2.46, "Sb–Se": 2.57, "Sr–Se": 3.06}, "neighbours": {"Sr1, Sr2 and Sr4": "9 Se at 3.06 to 3.55 Å", "Sr3": "9 Se at 3.12 to 3.70 Å", "Sb1": "5 Se (3 at 2.60 to 2.70 and 2 at 3.15 to 3.16 Å) [1 more Se at 3.58 Å]", "Sb2": "5 Se at 2.57 to 3.32 Å [1 more Se at 3.58 Å]", "Sb3": "6 Se (3 at 2.63 to 2.76 and 3 at 3.14 to 3.16 Å)", "Sb4": "6 Se at 2.57 to 3.43 Å [SbSe₆ octahedron, uneven bonds, angles 83 to 101°]", "Se1": "2 Se at 2.46 and 2.47 Å (104° apart) and 4 Sr at 3.08 to 3.55 Å", "Se2": "2 Sb at 2.63 and 3.15 Å, 1 Se at 3.12 Å and 3 Sr (1 at 3.23, 1 at 3.25 and 1 at 3.70 Å)", "Se3": "5 Sb (2 at 2.70 to 2.76 and 3 at 3.16 to 3.43 Å, the nearest two 96° apart) and 1 Sr at 3.47 Å", "Se4": "4 Sb at 2.69 to 3.32 Å and 1 Sr at 3.23 Å", "Se5": "1 Se at 2.46 Å and 4 Sr (1 at 3.17, 1 at 3.29 and 2 at 3.32 Å)", "Se6, Se8, Se9 and Se12": "1 Sb at 2.57 to 2.66 Å and 4 Sr at 3.06 to 3.22 Å", "Se7": "4 Sb (1 at 2.65 and 3 at 3.00 to 3.32 Å) and 1 Sr at 3.39 Å", "Se10": "3 Sb (1 at 2.67, 1 at 2.82 and 1 at 3.14 Å) and 2 Sr at 3.32 and 3.63 Å", "Se11": "2 Se at 2.47 and 3.12 Å and 4 Sr at 3.18 to 3.64 Å"}, "lowest_mixture_of_other_formulas": [{"formula": "Sr3Sb4Se9", "space_group": "Pna2_1", "share_of_atoms": 0.8, "formation_energy_eV_per_atom": -1.088, "structure_is_by_analogy": true}, {"formula": "SrSe", "space_group": "Fm-3m", "share_of_atoms": 0.1, "formation_energy_eV_per_atom": -2.388, "structure_is_from": "the Materials Project"}, {"formula": "Se", "share_of_atoms": 0.1}], "energy_above_that_mixture_meV_per_atom": -18}, "structure": {"cell": {"a": 4.241, "b": 15.52, "c": 33.382}, "sites": [["Sr", "4a", 0.2013, 0.0393, 0.0785], ["Sr", "4a", 0.2349, 0.1128, 0.9537], ["Sr", "4a", 0.2386, 0.9759, 0.2087], ["Sr", "4a", 0.2534, 0.8229, 0.3262], ["Sb", "4a", 0.2328, 0.3095, 0.388], ["Sb", "4a", 0.2308, 0.3725, 0.5115], ["Sb", "4a", 0.2413, 0.218, 0.274], ["Sb", "4a", 0.247, 0.4381, 0.6354], ["Se", "4a", 0.1138, 0.3005, 0.9066], ["Se", "4a", 0.1741, 0.6483, 0.2745], ["Se", "4a", 0.192, 0.7696, 0.1693], ["Se", "4a", 0.1915, 0.8383, 0.0537], ["Se", "4a", 0.2377, 0.7695, 0.5367], ["Se", "4a", 0.2207, 0.4691, 0.9897], ["Se", "4a", 0.213, 0.8982, 0.9341], ["Se", "4a", 0.2205, 0.5332, 0.8619], ["Se", "4a", 0.235, 0.4029, 0.1144], ["Se", "4a", 0.2305, 0.9648, 0.814], ["Se", "4a", 0.2478, 0.8263, 0.6502], ["Se", "4a", 0.2524, 0.3731, 0.2397]], "relaxed_in": "r²SCAN+rVV10", "before_relaxation": {"source": "a calculated one from the Materials Project", "space_group": "P2_12_12_1", "cell": {"a": 4.21, "b": 15.852, "c": 33.67}, "sites": [["Sr", "4a", 0.2298, 0.0312, 0.076], ["Sr", "4a", 0.2464, 0.1158, 0.9524], ["Sr", "4a", 0.2464, 0.9565, 0.2052], ["Sr", "4a", 0.2499, 0.8136, 0.3251], ["Sb", "4a", 0.2282, 0.3001, 0.3913], ["Sb", "4a", 0.2296, 0.3712, 0.5147], ["Sb", "4a", 0.2388, 0.2037, 0.2752], ["Sb", "4a", 0.2437, 0.4466, 0.6362], ["Se", "4a", 0.1304, 0.306, 0.9078], ["Se", "4a", 0.2073, 0.6401, 0.2733], ["Se", "4a", 0.2246, 0.7558, 0.1649], ["Se", "4a", 0.2257, 0.8316, 0.0496], ["Se", "4a", 0.2374, 0.7722, 0.5362], ["Se", "4a", 0.2417, 0.4711, 0.9924], ["Se", "4a", 0.2423, 0.8966, 0.9306], ["Se", "4a", 0.2441, 0.5428, 0.8644], ["Se", "4a", 0.2447, 0.3947, 0.116], ["Se", "4a", 0.2453, 0.9733, 0.8126], ["Se", "4a", 0.2463, 0.8345, 0.6479], ["Se", "4a", 0.2495, 0.3597, 0.2418]]}}, "notes_on_the_results": {"notes": ["DFT reaches this structure both by itself and after a learned potential has taken the relaxation's first steps. No distortion of lower symmetry was looked for, except any that an order of spins or orbitals brings, so the crystal may be unstable against one.", "With a gap as narrow as this crystal's, r²SCAN+rVV10 can put the wrong valley lowest, as it does in Ge.", "Its formula gives only the ratio of its atoms. Judged by their distances, some form Se3 groups.", "Through their 9 Se, Sr1 and Sr2 each share faces with 4 Sr, edges with 4 Sr and 4 Sb, and corners with 4 Sr. Through its 9 Se, Sr3 shares faces with 4 Sr and 1 Sb, edges with 2 Sr and 4 Sb, and corners with 4 Sr and 5 Sb. Through its 9 Se, Sr4 shares faces with 4 Sr, edges with 4 Sr and 4 Sb, and corners with 4 Sr and 1 Sb. Through its 5 to 6 Se, each Sb shares a face with 0 to 1 Sr, edges with 4 Sr and 4 to 5 Sb, and corners with 0 to 3 Sr and 2 to 6 Sb (Sb–Se–Sb 86 to 177°).", "Learned potentials relaxed some other structures of this formula and put them higher, and DFT didn't calculate them. The nearest is in space group P2_1/c, and is estimated to lie about 125 meV per atom higher.", "The relaxed crystal is itself among the listed phases, one from the Materials Project, and the Materials Project or the COD lists a sample in its space group.", "No moments survive from a start with parallel spins.", "The band gap is indirect, from the zone-boundary point k = (0.5, 0, 0) to Γ. The least direct gap lies at Γ. Here k is in the reciprocal axes of the conventional cell."], "on_the_method": {"known_error": "On compounds with a large volume per atom in our tests, it missed measured formation enthalpies by 0.06 eV per atom and volumes by 1.7% on average. Its competing phases and elements may have used any of our builds. Put on one zero, their energies agreed within 0.13 meV per atom in nine of ten, but about one magnetic run in fifty ended in another state."}}, "run_times": {"relaxation_and_ground_state": ["The learned potential PET-MAD, first guess at the structure, which DFT may not use (80 atoms): 15 s on 4 vCPUs (Intel Xeon).", "r²SCAN+rVV10 single point, 3 runs (80 atoms): from 68 s (10 k-points) to 2.0 min (8 k-points, spin-polarised) on 16 vCPUs, summing to 4.6 min.", "r²SCAN+rVV10 single point (80 atoms, 8 k-points, spin-polarised): 6 s on one H100 GPU.", "r²SCAN+rVV10 relaxation (80 atoms, 12 k-points, 9 steps): 2.2 min on 16 vCPUs (AMD EPYC).", "r²SCAN+rVV10 relaxation (80 atoms, 8 k-points, 7 steps): 9 s on one H100 GPU.", "r²SCAN+rVV10 single point with band energies (80 atoms, 16 k-points, bands at 46 k-points): 13 s on one H100 GPU.", "r²SCAN+rVV10 single point with band energies, 3 runs (80 atoms, 16 k-points): from 1.8 min (bands at 5 k-points) to 2.2 min (bands at 7 k-points) on 16 vCPUs (AMD EPYC), summing to 5.9 min.", "r²SCAN+rVV10+SOC single point with band energies (80 atoms, 10 k-points, bands at 12 k-points): 12 min on 16 vCPUs (AMD EPYC).", "Together these used 6.6 vCPU-hours and 28 s of an H100."]}}